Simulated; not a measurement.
{"formula": "Rb2PbCe2S6", "space_group": "C2/m", "property": "relaxed structure and formation energy", "method": {"name": "r²SCAN+rVV10", "program": "dft", "known_error": "On compounds with a large volume per atom in our tests, it missed measured formation enthalpies by 0.06 eV per atom and volumes by 1.7% on average. Its competing phases and elements may have used any of our builds. Put on one zero, their energies agreed within 0.13 meV per atom in nine of ten, but about one magnetic run in fifty ended in another state."}, "notes": ["A learned potential took the relaxation's first steps, and DFT finished it. No distortion of lower symmetry was looked for, except any that an order of spins or orbitals brings, so the crystal may be unstable against one.", "The values with spin–orbit coupling rest on a further run, with no atom moved. All the others leave it out. In our tests on four compounds of Pb, formation energies lay 0.12 eV per atom below measured enthalpies on average without the coupling, and 0.03 below with it.", "The hull is built from a list of measured and predicted phases of these elements, in the same method. Most of those were relaxed by a learned potential and then loosely by DFT, which in a few left the potential's cell as it was.", "Without spin–orbit coupling, which lowers free atoms of Tl, Pb, Bi and Po, the cohesive energy is too high.", "A label such as S1 counts that element's sites, in the structure's order.", "The formation energy is relative to bcc Rb, fcc Pb, fcc Ce and orthorhombic S₈.", "Our list of phases has no other structure of this formula, so none was compared.", "r²SCAN leaves the 4f electron of trivalent Ce at the Fermi level, which can make an insulator a metal. A partly filled 4f shell has several states in r²SCAN, and a calculation can end in one that is up to 0.1 eV per atom above the lowest."], "caution": "Some of these results are doubtful; see the notes after them.", "structure": {"cell": {"a": 7.142, "b": 12.464, "c": 7.954, "beta": 106.05}, "sites": [["Rb", "4g", 0, 0.1581, 0], ["Pb", "2c", 0, 0, 0.5], ["Ce", "4h", 0, 0.3345, 0.5], ["S", "4i", 0.2972, 0, 0.3059], ["S", "8j", 0.2361, 0.1801, 0.6918]], "relaxed_in": "r²SCAN+rVV10", "before_relaxation": {"source": "a calculated one from the Alexandria database", "space_group": "C2/m", "cell": {"a": 7.2, "b": 12.597, "c": 8.078, "beta": 106.04}, "sites": [["Rb", "4g", 0, 0.1596, 0], ["Pb", "2c", 0, 0, 0.5], ["Ce", "4h", 0, 0.3347, 0.5], ["S", "4i", 0.2984, 0, 0.3094], ["S", "8j", 0.2355, 0.1811, 0.6882]]}}, "values": {"formation_energy_eV_per_atom": -1.671, "energy_above_hull_meV_per_atom": 41, "cohesive_energy_eV_per_atom": 4.57, "band_gap_eV": 1.06, "gap_is_direct": true, "least_direct_gap_eV": 1.06, "density_g_per_cm3": 4.15, "volume_Å3_per_atom": 30.93, "magnetic_order": "none", "formation_energy_with_spin_orbit_eV_per_atom": -1.65, "band_gap_with_spin_orbit_eV": 0.97, "least_direct_gap_with_spin_orbit_eV": 0.97, "dimensions_of_bonding": 3, "is_polar": false, "nearest_neighbours_Å": {"Ce–S": 2.73, "Pb–S": 2.95, "Rb–S": 3.33}, "neighbours": {"Rb": "6 S (2 at 3.33, 2 at 3.35 and 2 at 3.38 Å) [RbS₆ octahedron, angles 73 to 109°]", "Pb": "6 S (2 at 2.95 and 4 at 2.96 Å) [PbS₆ octahedron, angles 82 to 98°]", "Ce": "6 S (2 at 2.73 and 4 at 2.74 Å) [CeS₆ octahedron, angles 81 to 94°]", "S1": "2 Ce at 2.74 Å, 1 Pb at 2.95 Å and 2 Rb at 3.38 Å", "S2": "2 Ce at 2.73 and 2.74 Å, 1 Pb at 2.96 Å and 2 Rb at 3.33 and 3.35 Å"}, "shortest_distances_of_other_pairs_Å": {"Rb–Rb": 3.94}, "lowest_mixture_of_other_formulas": [{"formula": "Rb3PbCe2S6", "space_group": "C2/m", "share_of_atoms": 0.632, "formation_energy_eV_per_atom": -1.76, "structure_is_from": "Alexandria"}, {"formula": "RbCe2S6", "space_group": "Immm", "share_of_atoms": 0.215, "formation_energy_eV_per_atom": -1.725, "structure_is_by_analogy": true}, {"formula": "Ce3S5", "space_group": "Pnma", "share_of_atoms": 0.077, "formation_energy_eV_per_atom": -2.321, "structure_is_by_analogy": true}, {"formula": "PbS", "space_group": "Fm-3m", "share_of_atoms": 0.077, "formation_energy_eV_per_atom": -0.671, "structure_is_from": "the Materials Project"}], "energy_above_that_mixture_meV_per_atom": 41}, "notes_on_the_results": {"notes": ["Through its 6 S, Pb shares edges with 6 Ce. Through its 6 S, Ce shares edges with 3 Pb and 3 Ce. That count leaves out Rb.", "No moments survive from a start with parallel spins.", "The band gap is direct, at a point near k = (0.03, 0.24, 0.04). The conduction bands are as low at the zone-boundary point k = (0, 0, 0.5), to within 0.01 eV. Here k is in the reciprocal axes of the conventional cell.", "Spin–orbit coupling narrows the gap in r²SCAN+rVV10 little, if at all. In our tests on such compounds of Pb, Bi or Po, that gap was typically 20 to 30% narrower than HSE06's, which may itself be too wide.", "Its Ce comes out tetravalent, with no moment, which is doubtful in a compound without N, O, F or Cl: in our tests Ce was trivalent in all 30 such compounds that had a gap and a measured structure, though most of their formulas ask for that. So the real crystal, if it exists, may have moments on Ce, and then a narrower gap or none, whatever the method's usual error."]}, "run_times": {"relaxation_and_ground_state": ["The learned potential PET-MAD, first guess at the structure, which DFT may not use (11 atoms): 11 s on 4 vCPUs (AMD EPYC).", "r²SCAN+rVV10 single point, 2 runs (11 atoms): 11 s (3×3×3 k-mesh) and 20 s (30 k-points, spin-polarised) on 4 vCPUs (AMD EPYC).", "r²SCAN+rVV10 single point (11 atoms, 108 k-points): 10 s on 16 vCPUs (Intel Xeon).", "r²SCAN+rVV10 relaxation (11 atoms, 30 k-points, 5 steps): 23 s on 16 vCPUs (Intel Xeon).", "r²SCAN+rVV10 single point with band energies (11 atoms, 30 k-points, bands at 68 k-points): 10 s on 16 vCPUs (AMD EPYC).", "r²SCAN+rVV10 single point with band energies, 2 runs (11 atoms, 30 k-points): 12 s (bands at 8 k-points) and 18 s (bands at 11 k-points) on 4 vCPUs.", "r²SCAN+rVV10+SOC single point with band energies (11 atoms, 3×3×3 k-mesh, bands at 10 k-points): 9 s on 16 vCPUs (AMD EPYC).", "Together these used 19 vCPU-minutes."]}}